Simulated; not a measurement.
{"formula": "Ti2Se", "space_group": "Pnma", "property": "electric field gradients and quadrupole couplings", "method": {"name": "r²SCAN", "program": "dft", "known_error": "In our tests on 74 crystals, 83 quadrupole couplings of various elements lay typically 10% from the measured ones, and within 25% four times in five, though small ones can be far off."}, "notes": ["The gradients are for atoms at rest. Vzz is the tensor's principal value of largest size. A coupling is the size of eQVzz/h, for the isotope's tabulated quadrupole moment Q (Stone, IAEA, INDC(NDS)-0833, 2021). A site's number counts its element's sites in the structure's order.", "The remaining notes are on the crystal's structure and ground state.", "A real form can lie above another if it is made at high pressure or temperature. DFT can also misrank two forms, as r²SCAN puts rutile above anatase, and hcp Co above bcc."], "caution": "Some of these results are doubtful; see the notes after them.", "values": {"sites": {"Ti1": {"Vzz_1e21_V_per_m2": 2.19, "asymmetry": 0.85, "Vzz_axis": "at 44° to its shortest bond (to Se)", "isotope": "49Ti", "quadrupole_coupling_size_MHz": 13.1, "highest_NQR_line_MHz": 2.58}, "Ti2": {"Vzz_1e21_V_per_m2": -3.99, "asymmetry": 0.32, "Vzz_axis": "at 71° to its shortest bond (to Se)", "isotope": "49Ti", "quadrupole_coupling_size_MHz": 23.8, "highest_NQR_line_MHz": 5.05}, "Ti3": {"Vzz_1e21_V_per_m2": -4.49, "asymmetry": 0.02, "Vzz_axis": "towards a neighbouring Se", "isotope": "49Ti", "quadrupole_coupling_size_MHz": 26.8, "highest_NQR_line_MHz": 5.75}, "Ti4": {"Vzz_1e21_V_per_m2": 2.75, "asymmetry": 0.98, "isotope": "49Ti", "quadrupole_coupling_size_MHz": 16.4, "highest_NQR_line_MHz": 3.16}, "Ti5": {"Vzz_1e21_V_per_m2": -4.46, "asymmetry": 0.2, "Vzz_axis": "at 69° to its shortest bond (to Se)", "isotope": "49Ti", "quadrupole_coupling_size_MHz": 26.7, "highest_NQR_line_MHz": 5.69}, "Ti6": {"Vzz_1e21_V_per_m2": -2.43, "asymmetry": 0.1, "Vzz_axis": "towards a neighbouring Se", "isotope": "49Ti", "quadrupole_coupling_size_MHz": 14.5, "highest_NQR_line_MHz": 3.11}, "Se1": {"Vzz_1e21_V_per_m2": 3.04, "asymmetry": 0.08}, "Se2": {"Vzz_1e21_V_per_m2": 5.9, "asymmetry": 0.67}, "Se3": {"Vzz_1e21_V_per_m2": 5.84, "asymmetry": 0.89}}}, "structure": {"cell": {"a": 17.785, "b": 3.46, "c": 9.491}, "sites": [["Ti", "4c", 0.0132, 0.25, 0.1106], ["Ti", "4c", 0.1068, 0.25, 0.8477], ["Ti", "4c", 0.1595, 0.25, 0.5389], ["Ti", "4c", 0.2724, 0.25, 0.2522], ["Ti", "4c", 0.3547, 0.25, 0.5802], ["Ti", "4c", 0.4688, 0.25, 0.888], ["Se", "4c", 0.1278, 0.25, 0.2796], ["Se", "4c", 0.2383, 0.25, 0.9672], ["Se", "4c", 0.4251, 0.25, 0.1593]], "relaxed_in": "r²SCAN", "starting_structure": "a calculated one from the Materials Project"}, "ground_state": {"method": "r²SCAN", "program": "dft", "energy_above_hull_meV_per_atom": 6, "magnetic_order": "none"}, "notes_on_the_results": {"notes": ["At Se1, Se2 and Se3, a coarser mesh of k-points may change the gradient by up to a quarter, or by 0.04 × 10²¹ V/m² where it is small.", "Where the asymmetry is near 1, Vzz's sign and axis say little.", "The remaining notes are on the crystal's structure and ground state.", "The crystal lies 6 meV per atom above another structure of this formula, a measured one (COD 8103791) in space group Pnnm."]}, "run_times": {"this_property": ["r²SCAN single point with electric field gradients, 2 runs (36 atoms): 25 s (96 k-points) and 55 s (176 k-points) on 16 vCPUs (AMD EPYC)."]}}